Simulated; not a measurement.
{"formula": "Sc3CrS6", "space_group": "R-3", "property": "electronic permittivity and Born charges", "method": {"name": "HSE06 perturbation theory, with the ions held, on the structure from r²SCAN, in its magnetic order", "program": "dft", "known_error": "In our tests of HSE06 on 15 magnetic insulators, beside four in which it gave no value or didn't finish, the electronic permittivity was typically 6% from the measured one, and no crystal's mean error was much over 10%, except in two compounds of Eu, whose values were 20 and 51% too high."}, "notes": ["The indices and the reflectance, at normal incidence, hold well below the gap and above the vibrations, and the polarisability is by Clausius and Mossotti's relation. A single permittivity is a mean over directions, and the single index and the reflectance follow from the mean electronic permittivity. The principal indices are listed lowest first, and the birefringence is their spread.", "Tensors have x along a and y in the plane of a and b, and a Born tensor is that of the atom at its site's listed position, with a row for each direction of the field. An element's sites are numbered in the structure's order.", "The structure's stability wasn't tested in HSE06.", "The remaining notes are on the crystal's structure and ground state.", "r²SCAN can choose the wrong magnetic order, or give one to a crystal that really has none."], "caution": "Some of these results are doubtful; see the notes after them.", "structure": {"cell": {"a": 6.378, "c": 17.191}, "sites": [["Sc", "3a", 0, 0, 0], ["Sc", "6c", 0, 0, 0.3163], ["Cr", "3b", 0, 0, 0.5], ["S", "18f", 0.0149, 0.3151, 0.5835]], "relaxed_in": "r²SCAN", "starting_structure": "a calculated one from the Alexandria database"}, "values": {"electronic_permittivity": 7.31, "refractive_index": 2.7, "principal_refractive_indices": [2.699, 2.699, 2.713], "birefringence": 0.014, "reflectance_below_the_gap": 0.212, "electronic_polarisability_Å3_per_formula_unit": 32.7, "electronic_permittivity_tensor": [[7.28, 0, 0], [0, 7.28, 0], [0, 0, 7.36]], "born_charges_e": [{"site": "Sc1", "mean": 4.11, "tensor": [[4.68, -0.87, 0], [0.87, 4.68, 0], [0, 0, 2.97]]}, {"site": "Sc2", "mean": 3.58, "tensor": [[3.98, 0.46, 0], [-0.46, 3.98, 0], [0, 0, 2.79]]}, {"site": "Cr", "mean": 3.17, "tensor": [[2.56, -0.01, 0], [0.01, 2.56, 0], [0, 0, 4.4]]}, {"site": "S", "mean": -2.41, "tensor": [[-2.38, 0.36, 0.3], [0.38, -2.68, -0.78], [0.39, -0.92, -2.16]]}]}, "ground_state": {"method": "r²SCAN", "program": "dft", "energy_above_hull_meV_per_atom": 54, "magnetic_order": "ferromagnetic"}, "notes_on_the_results": {"notes": ["Where the gap without exact exchange is narrow or closed, as it is here, HSE06's electronic permittivity can be far off.", "The remaining notes are on the crystal's structure and ground state.", "Without a U, the gap in r²SCAN of a compound with moments on an open d shell can be several times too narrow."]}, "run_times": {"this_property": ["HSE06 single point (10 atoms, 50 k-points, spin-polarised): 60 s on 16 vCPUs (Intel Xeon).", "HSE06 DFPT permittivity and Born charges with their ground state (10 atoms, 50 k-points, further k-points of its own for the field's response, spin-polarised): 4.0 min on 32 vCPUs (Intel Xeon).", "Together these used 2.4 vCPU-hours."]}}